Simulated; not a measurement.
{"formula": "Sc4SiS2", "space_group": "Cmcm", "property": "surface energy and work function", "of": {"face": "(1 3 0)", "termination": "ScSi, with 2 Sc at 0.41 Å beneath it as cut"}, "method": {"name": "r²SCAN on a slab", "program": "dft", "known_error": "In our r²SCAN tests, work functions were 0.2 eV too low on average and up to 0.7 (37 faces of 16 crystals), and five elements' mean surface energies within 21% of measurement; compounds' are untested."}, "notes": ["The surface stress is rough: in our test on one face of a metal, it went from 0.8 to 1.9 N/m with the mesh and the thickness.", "The slab is bare and stoichiometric. A learned potential (PET-OMat) chose its cut and starting positions, from which r²SCAN relaxed it, with its middle held. A reconstruction may have been missed, and no other thickness was tried."], "structure": {"cell": {"a": 3.715, "b": 11.956, "c": 12.155}, "sites": [["Sc", "4a", 0, 0, 0], ["Sc", "4c", 0, 0.4469, 0.25], ["Sc", "8f", 0, 0.2728, 0.6237], ["Si", "4c", 0, 0.108, 0.25], ["S", "8f", 0, 0.3643, 0.0608]], "relaxed_in": "r²SCAN", "starting_structure": "a calculated one from the Alexandria database", "slab": {"atoms": 56, "thickness_A": 10.9, "surface_cell": {"a": 8.17, "b": 12.15, "gamma": 90.0}}}, "values": {"surface_energy_J_per_m2": 0.95, "work_function_eV": 3.43, "tensile_surface_stress_averaged_over_directions_N_per_m": 1.4, "outer_atoms_move_out_from_slab_middle_A": {"Si": 0.06, "Sc": -0.28}}, "ground_state": {"method": "r²SCAN", "program": "dft", "energy_above_hull_meV_per_atom": 35, "magnetic_order": "none"}, "notes_on_the_results": {"notes": ["The cut breaks 22.1 Sc–Sc (3.56 to 3.69 Å), 8.1 Sc–S (2.57 to 2.59 Å) and 6.0 Sc–Si (2.68 to 2.80 Å) bonds per nm², for the two new faces together."]}, "run_times": {"this_property": ["The learned potential PET-OMat, first guess at the structure, which DFT may not use (14 atoms): 10 s on 4 vCPUs (AMD EPYC).", "The learned potential PET-OMat, screening and relaxations of candidate slabs, 3 runs (at most 112 atoms): from 42 s (1 face) to 5.7 min (14 faces) on 16 vCPUs, summing to 7.4 min.", "r²SCAN relaxation in a fixed cell (56 atoms, 15 k-points, cell with vacuum, 6 steps): 51 s on 16 vCPUs (AMD EPYC).", "r²SCAN single point, 2 runs: 20 s (14 atoms, 840 k-points) and 56 s (56 atoms, 35 k-points, cell with vacuum) on 16 vCPUs (AMD EPYC).", "r²SCAN relaxation in a fixed cell, 4 runs (cell with vacuum): from 38 s (14 atoms, 60 k-points, 5 steps) to 2.4 min (84 atoms, 12 k-points, 5 steps) on 16 vCPUs (Intel Xeon), summing to 5.9 min.", "r²SCAN single point, 7 runs: from 21 s (28 atoms, 75 k-points, cell with vacuum) to 66 s (28 atoms, 450 k-points) on 16 vCPUs, summing to 5.4 min.", "Together these used 5.5 vCPU-hours.", "These runs were for 5 cuts of its faces together."]}}